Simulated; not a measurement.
{"material": "amorphous SiO₂/largely crystalline HfO₂ with an oxide layer of 50% Sc and 50% Te", "family": "dipole layers between amorphous silica and largely crystalline hafnia", "design": {"dopant": "Sc", "codopant": "Te", "share": 50}, "added_cations_1e14_per_cm2": {"Sc": 3.63, "Te": 3.63}, "method": "Learned potentials made this structure. NEP89 quenched the two films, and PET-MAD relaxed them, and then, with every mass set to 25 u, melted the middle of the stack at 5000 K, held it at 3200 K for 4.5 ps, cooled it to 1400 K in 9 ps and then to 100 K, and relaxed it. r²SCAN at 500 eV (PAW, Γ point, dipole correction) then relaxed it for up to 12 steps, towards 0.12 eV/Å. Atoms tagged 0 stayed where the potentials put them, and those tagged 2 moved as one body. The undoped stacks' and crystalline oxides' values were calculated beforehand in the DFT code, with the same PAW files. A threshold shift is the vacuum step of a blank, which is the same stack with a layer of HfO₂, less this stack's.", "check_against_measurements": "This method missed its check: for six elements, differences between mean shifts were 0.32 V off, where 0.25 was allowed and predicting no change gives 0.44. That supports a large change's direction, and not its size. The other quantities are unchecked. Measured with Sc alone, in other stacks: −0.05 V for a whole film of its oxide, with fixed charge taken out (Adachi et al., ECS Transactions 11(4), 157, 2007). No measured shift was compared for Te.", "limits": "There is no silicon channel, gate metal or fixed charge, and the layer was put at the interface by hand. The potentials have no explicit long-range electrostatics. PET-MAD's energies favour large dipoles more than r²SCAN's do, so it probably exaggerates differences between layers. The slab's free faces can set its gap. The melt's height is fixed by an assumed volume for each oxide, which the added thickness mostly repeats.", "note": "This is one small glass. Its step scatters from glass to glass by 0.6 to 1.2 V, depending on the layer, so only the mean of many is a prediction. A state's shares are as the DFT code divides it among the atoms, and another division would give other shares.", "zero_of_the_shifts": "The blank only adds HfO₂ to HfO₂, which should shift nothing, yet its vacuum step lies 0.26 ± 0.05 V from that of the stack with no layer, for an unknown cause. So the zero of these shifts is unsure by about that much, and those from the blank were mostly more negative than the measured ones.", "threshold_shift_of_all_cells_V": {"mean": -0.511, "standard_error": 0.065, "cells": 126, "mean_from_the_stack_with_no_layer": -0.248}, "r2SCAN": {"vacuum_step_hafnia_less_silica_eV": -0.777, "slab_gap_eV": 3.414, "highest_filled_state_shares": {"O": 0.93, "Si": 0.01, "Hf": 0.02, "Sc": 0.04, "Te": 0.01}, "lowest_empty_state_shares": {"O": 0.46, "Si": 0.0, "Hf": 0.04, "Sc": 0.02, "Te": 0.47}, "threshold_shift_V": -0.239, "largest_force_left_eV_per_angstrom": 0.08, "dopants": {"Sc": {"effective_coordination_number": 5.07, "oxygen_bond_angstrom": 2.115, "share_of_its_oxygens_on_Si": 0.37, "share_of_its_oxygens_on_Hf": 0.68}, "Te": {"effective_coordination_number": 3.19, "oxygen_bond_angstrom": 1.916, "share_of_its_oxygens_on_Si": 0.33, "share_of_its_oxygens_on_Hf": 0.58}}, "Si_O_Si_bridges": 43, "oxygens_on_one_Si": 11, "O_O_bonds": 0}, "structure_from_the_learned_potentials": {"cell_angstrom": [10.5, 10.5, 29.0], "elements": "O Si O O O Si Si Si Si O O Si O O O O Si O O O O O O Si O Si O O O O O Si O O O O Si O O Si O O Si O Si Si O O O Si Si Si Si O Si Si O Si O O O Si Si O O O O O O O O O O Hf O O O Hf Hf Hf O O O Hf O O O O Hf Hf Hf Hf O Hf Hf O O O O O Hf Hf O O O Hf Hf Hf O O O O O O O Hf O O O O O O O Hf O O Hf Hf Hf O O Hf O O O O Hf O O O O O O Hf Sc Te O O O O Te O O O O Sc Te Te O O O O Sc Sc O O", "tags": "1001110111111100000110001101011101111010101110000101000111010000011100012222111221212111111121221122212122212222111211122112121221112211221122121111111111111111111111", "positions_angstrom": [[3.799, 8.576, 11.643], [4.524, 10.298, 5.725], [1.972, 4.996, 6.271], [3.309, 10.371, 9.806], [1.485, 4.844, 10.357], [4.011, 2.503, 12.286], [3.104, 3.962, 6.842], [0.769, 8.538, 11.909], [6.444, 7.867, 10.192], [0.58, 8.626, 10.284], [1.197, 6.945, 12.089], [3.9, 9.795, 16.346], [3.921, 0.87, 12.037], [7.245, 4.074, 10.639], [4.598, 0.019, 7.363], [3.506, 0.895, 5.062], [0.924, 6.164, 6.737], [7.426, 4.479, 6.119], [9.435, 8.549, 8.435], [3.921, 6.572, 13.377], [7.46, 9.039, 10.76], [1.912, 10.171, 6.667], [0.801, 6.593, 8.306], [9.848, 1.529, 6.07], [9.82, 6.43, 10.33], [9.283, 10.087, 13.574], [3.828, 8.836, 5.501], [6.918, 1.342, 10.962], [4.62, 3.964, 6.174], [3.325, 2.75, 13.712], [3.772, 5.967, 10.691], [10.394, 7.552, 9.272], [3.237, 8.404, 8.02], [5.581, 2.98, 12.421], [10.048, 8.721, 12.982], [9.839, 6.169, 15.345], [3.204, 10.067, 11.416], [7.57, 10.186, 7.319], [6.861, 4.376, 18.014], [2.565, 8.672, 6.546], [8.179, 2.936, 12.794], [9.697, 3.078, 6.476], [6.976, 2.828, 11.646], [5.858, 7.172, 11.549], [4.264, 7.034, 11.849], [2.15, 1.126, 5.945], [9.974, 0.565, 7.383], [9.91, 5.659, 6.353], [6.497, 2.114, 6.706], [3.075, 4.641, 10.001], [7.138, 0.727, 6.135], [7.956, 0.085, 10.895], [8.919, 4.444, 6.824], [8.658, 4.427, 8.443], [4.135, 9.626, 8.648], [7.278, 4.893, 9.233], [5.412, 8.763, 9.291], [0.464, 5.713, 11.267], [6.092, 4.233, 8.321], [1.74, 9.84, 12.111], [2.488, 2.455, 6.841], [8.942, 10.105, 8.201], [6.124, 3.7, 6.777], [1.508, 7.546, 6.063], [8.492, 1.073, 5.29], [7.075, 6.537, 9.404], [8.844, 0.373, 9.595], [10.335, 3.368, 14.564], [3.309, 4.565, 8.307], [6.03, 0.002, 5.189], [0.724, 1.404, 5.213], [3.494, 3.32, 10.907], [3.603, 2.769, 22.12], [5.353, 3.886, 22.401], [0.106, 5.296, 21.919], [5.346, 5.257, 23.87], [8.839, 4.124, 20.019], [7.031, 0.394, 19.849], [7.092, 5.6, 19.78], [7.106, 1.303, 23.511], [7.103, 0.046, 21.929], [8.997, 3.934, 16.763], [1.852, 0.006, 23.883], [5.21, 2.981, 18.607], [7.1, 8.02, 22.112], [5.291, 9.416, 20.208], [1.863, 9.45, 20.215], [3.593, 7.088, 18.231], [0.496, 4.602, 16.082], [3.558, 0.345, 19.775], [0.15, 5.674, 19.796], [1.934, 3.016, 18.59], [3.591, 5.297, 21.919], [8.78, 2.759, 18.469], [8.856, 3.884, 22.404], [8.849, 5.259, 23.871], [5.254, 1.449, 20.079], [8.846, 6.672, 20.063], [8.858, 0.007, 23.881], [5.353, 0.007, 23.884], [5.35, 9.137, 22.411], [3.564, 5.706, 19.836], [3.6, 0.045, 21.927], [2.047, 5.84, 15.5], [0.105, 2.77, 22.122], [3.596, 6.548, 23.505], [1.853, 3.887, 22.408], [0.128, 0.339, 19.799], [0.104, 0.047, 21.923], [0.099, 8.021, 22.115], [5.357, 2.45, 23.93], [1.845, 7.7, 23.934], [5.348, 6.684, 20.059], [3.578, 4.312, 18.431], [8.488, 8.334, 16.45], [3.604, 1.3, 23.511], [0.083, 7.164, 18.304], [10.187, 4.717, 12.282], [3.605, 9.629, 18.069], [1.856, 2.449, 23.938], [5.351, 7.697, 23.933], [8.852, 1.375, 20.016], [0.17, 9.736, 18.072], [7.098, 6.55, 23.5], [8.924, 0.329, 12.16], [7.096, 5.296, 21.915], [5.368, 8.174, 18.536], [8.851, 9.138, 22.407], [0.105, 1.298, 23.511], [3.586, 1.795, 18.194], [5.467, 4.157, 20.256], [8.85, 8.173, 18.581], [7.107, 2.77, 22.117], [8.846, 7.699, 23.932], [8.688, 0.912, 16.659], [0.563, 4.583, 18.112], [1.849, 9.138, 22.408], [3.598, 8.02, 22.12], [5.195, 3.328, 16.434], [1.784, 4.194, 20.303], [1.85, 5.258, 23.881], [8.854, 2.45, 23.938], [8.922, 9.384, 20.228], [0.099, 6.551, 23.504], [3.522, 2.073, 15.649], [7.045, 4.018, 16.062], [7.917, 9.727, 14.351], [6.944, 5.928, 15.672], [1.811, 3.036, 16.435], [1.857, 1.477, 20.028], [3.706, 6.702, 15.35], [5.305, 8.684, 16.514], [3.022, 8.474, 15.509], [7.104, 7.079, 18.348], [5.012, 0.496, 15.895], [0.138, 0.655, 16.434], [8.342, 7.183, 14.972], [10.101, 2.856, 12.838], [10.294, 0.527, 14.388], [0.14, 1.888, 18.235], [6.968, 1.888, 18.365], [7.091, 9.636, 18.288], [1.834, 8.197, 18.608], [7.104, 10.21, 16.224], [2.54, 0.314, 16.032], [1.842, 6.762, 20.092]]}, "structure_after_r2SCAN": {"cell_angstrom": [10.5, 10.5, 29.0], "elements": "O Si O O O Si Si Si Si O O Si O O O O Si O O O O O O Si O Si O O O O O Si O O O O Si O O Si O O Si O Si Si O O O Si Si Si Si O Si Si O Si O O O Si Si O O O O O O O O O O Hf O O O Hf Hf Hf O O O Hf O O O O Hf Hf Hf Hf O Hf Hf O O O O O Hf Hf O O O Hf Hf Hf O O O O O O O Hf O O O O O O O Hf O O Hf Hf Hf O O Hf O O O O Hf O O O O O O Hf Sc Te O O O O Te O O O O Sc Te Te O O O O Sc Sc O O", "tags": "1001110111111100000110001101011101111010101110000101000111010000011100012222111221212111111121221122212122212222111211122112121221112211221122121111111111111111111111", "positions_angstrom": [[3.875, 8.582, 11.606], [4.524, 10.298, 5.725], [1.972, 4.996, 6.271], [3.311, 10.379, 9.793], [1.52, 4.835, 10.333], [4.023, 2.521, 12.174], [3.104, 3.962, 6.842], [0.835, 8.523, 11.841], [6.464, 7.874, 10.141], [0.682, 8.631, 10.213], [1.26, 6.935, 12.032], [3.921, 9.769, 15.971], [3.985, 0.875, 11.992], [7.234, 4.103, 10.626], [4.598, 0.019, 7.363], [3.506, 0.895, 5.062], [0.924, 6.164, 6.737], [7.426, 4.479, 6.119], [9.435, 8.549, 8.435], [3.975, 6.519, 13.287], [7.468, 9.065, 10.689], [1.912, 10.171, 6.667], [0.801, 6.593, 8.306], [9.848, 1.529, 6.07], [9.842, 6.465, 10.324], [9.303, 10.078, 13.354], [3.828, 8.836, 5.501], [6.866, 1.358, 10.922], [4.62, 3.964, 6.174], [3.219, 2.815, 13.507], [3.812, 5.984, 10.619], [10.418, 7.569, 9.259], [3.237, 8.404, 8.02], [5.584, 3.004, 12.406], [10.034, 8.685, 12.807], [9.788, 6.078, 14.887], [3.257, 10.063, 11.406], [7.57, 10.186, 7.319], [6.867, 4.384, 17.59], [2.565, 8.672, 6.546], [8.212, 2.909, 12.698], [9.697, 3.078, 6.476], [6.967, 2.841, 11.612], [5.908, 7.166, 11.495], [4.313, 7.025, 11.796], [2.15, 1.126, 5.945], [9.974, 0.565, 7.383], [9.91, 5.659, 6.353], [6.497, 2.114, 6.706], [3.106, 4.654, 9.968], [7.138, 0.727, 6.135], [7.918, 0.124, 10.817], [8.919, 4.444, 6.824], [8.658, 4.427, 8.443], [4.135, 9.626, 8.648], [7.277, 4.908, 9.219], [5.42, 8.762, 9.252], [0.498, 5.718, 11.224], [6.092, 4.233, 8.321], [1.799, 9.813, 12.094], [2.488, 2.455, 6.841], [8.942, 10.105, 8.201], [6.124, 3.7, 6.777], [1.508, 7.546, 6.063], [8.492, 1.073, 5.29], [7.098, 6.552, 9.342], [8.785, 0.456, 9.52], [10.433, 3.204, 14.333], [3.309, 4.565, 8.307], [6.03, 0.002, 5.189], [0.724, 1.404, 5.213], [3.568, 3.3, 10.774], [3.654, 2.778, 21.686], [5.404, 3.894, 21.967], [0.157, 5.304, 21.485], [5.397, 5.265, 23.436], [8.862, 4.124, 19.603], [7.079, 0.397, 19.43], [7.146, 5.598, 19.354], [7.157, 1.311, 23.077], [7.155, 0.055, 21.495], [8.992, 3.924, 16.376], [1.903, 0.015, 23.449], [5.264, 2.98, 18.202], [7.152, 8.028, 21.678], [5.352, 9.424, 19.79], [1.912, 9.447, 19.78], [3.639, 7.059, 17.751], [0.496, 4.599, 15.74], [3.612, 0.345, 19.367], [0.192, 5.683, 19.384], [1.979, 3.011, 18.209], [3.642, 5.305, 21.486], [8.841, 2.726, 18.06], [8.908, 3.893, 21.97], [8.901, 5.268, 23.437], [5.302, 1.461, 19.67], [8.898, 6.682, 19.643], [8.91, 0.016, 23.447], [5.405, 0.016, 23.45], [5.402, 9.146, 21.977], [3.613, 5.698, 19.405], [3.651, 0.054, 21.493], [2.018, 5.898, 15.308], [0.157, 2.778, 21.688], [3.648, 6.556, 23.071], [1.905, 3.896, 21.974], [0.185, 0.324, 19.39], [0.156, 0.056, 21.489], [0.15, 8.03, 21.681], [5.408, 2.458, 23.497], [1.897, 7.709, 23.5], [5.384, 6.695, 19.616], [3.627, 4.307, 18.003], [8.539, 8.286, 16.025], [3.656, 1.309, 23.077], [0.127, 7.127, 17.852], [10.195, 4.703, 12.189], [3.684, 9.612, 17.688], [1.907, 2.458, 23.504], [5.402, 7.706, 23.499], [8.901, 1.368, 19.612], [0.228, 9.701, 17.664], [7.149, 6.559, 23.066], [9.006, 0.372, 11.966], [7.147, 5.304, 21.481], [5.44, 8.174, 18.127], [8.902, 9.146, 21.973], [0.156, 1.307, 23.077], [3.634, 1.788, 17.775], [5.509, 4.175, 19.832], [8.908, 8.159, 18.151], [7.158, 2.779, 21.683], [8.898, 7.708, 23.498], [8.748, 0.9, 16.323], [0.531, 4.52, 17.753], [1.9, 9.146, 21.974], [3.65, 8.029, 21.687], [5.254, 3.28, 16.036], [1.851, 4.22, 19.884], [1.901, 5.266, 23.448], [8.906, 2.459, 23.504], [8.979, 9.384, 19.791], [0.15, 6.56, 23.071], [3.537, 2.059, 15.393], [7.072, 4.013, 15.653], [7.882, 9.771, 14.023], [6.929, 5.92, 15.28], [1.844, 3.052, 16.105], [1.917, 1.476, 19.634], [3.727, 6.661, 15.263], [5.343, 8.638, 16.093], [3.021, 8.429, 15.259], [7.163, 7.068, 17.928], [5.03, 0.466, 15.534], [0.22, 0.646, 16.094], [8.317, 7.132, 14.568], [10.13, 2.824, 12.599], [10.371, 0.476, 14.113], [0.202, 1.856, 17.861], [7.015, 1.88, 17.952], [7.125, 9.616, 17.877], [1.863, 8.191, 18.153], [7.12, 10.247, 15.863], [2.556, 0.291, 15.69], [1.897, 6.774, 19.633]]}, "run_times": ["melt and quench of 2 cells with the learned potential PET-MAD, 64 runs (166 atoms): 2,055 to 4,814 s each on 4 vCPUs (AMD EPYC, Intel Xeon).", "r²SCAN relaxation, 128 runs (166 atoms): 116 to 928 s each on 16 vCPUs (AMD EPYC, Intel Xeon).", "HSE06 single point, 4 runs (166 atoms): 445 to 542 s each on 16 vCPUs (AMD EPYC)."]}